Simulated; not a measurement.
{"formula": "Zr4AuGeC2", "space_group": "P-6m2", "property": "optical response and colour of a metal", "method": {"name": "r²SCAN", "program": "dft", "known_error": "In our tests on 21 metals, its reflectance near 633 nm missed the measured one by 4 percentage points in the median, but by 19 to 28 in copper, TiN and AuAl₂, and in an earlier test by 38 in VN."}, "notes": ["The spectrum is that of independent particles, without local fields or spin–orbit coupling. The free electrons' damping isn't calculated, but taken as 0.1 eV. The transitions between bands are smeared by 0.1 eV, and their lifetimes, which would smooth peaks and dips, are left out.", "A reflectance is a flat surface's at normal incidence, and the colour is that of its mirror reflection in daylight. They and ε are means over polarisations. The film is free-standing and has that mean ε, and the sunlight is AM1.5G. The sphere is far smaller than the wavelength, and a value for a range is a mean over photon energy. The dip is the lowest clear local minimum from 390 to 750 nm, and its place is only rough.", "The lowest plasmon is taken as the first energy at which ε₁ rises through zero with an ε₂ under 2, or under 5 if that zero is sharp. The strongest peak of energy loss can lie far higher. Over 8 eV ε₁ often grazes zero, so the plasmon can be many eV wide, and another zero could have counted. Its energy hasn't been tested against measurement."], "values": {"unscreened_plasma_energy_of_free_electrons_eV": 3.39, "least_unscreened_plasma_energy_over_polarisations_eV": 1.95, "polarisation_of_plasmon_and_onset": "across c", "lowest_plasmon_eV": 16.49, "interband_onset_eV": null, "reflectance_percent": {"450 nm": 47, "550 nm": 52, "633 nm": 41, "650 nm": 41}, "permittivity_at_633_nm": {"ε1": 5.9, "ε2": 13}, "dip_in_reflectance": {"wavelength_nm": 650, "reflectance_percent": 41}, "interband_ε2": {"0.5 eV": 78, "0.75 eV": 46, "1 eV": 43, "1.25 eV": 24, "1.5 eV": 15, "2 eV": 14, "3 eV": 12, "5 eV": 7.8}, "colour_CIELAB": {"L*": 75, "a*": -6, "b*": 2, "C*": 6}, "sunlight_absorbed_by_an_opaque_piece_percent": 45, "daylight_through_a_10_nm_film_percent": 25, "width_of_hyperbolic_range_eV": 0.0, "absorption_of_a_small_sphere_in_water_um2_per_um3": {"400 to 700 nm": 15, "700 to 1350 nm": 7.0}, "mean_interband_ε2_from_800_to_2500_nm": 39}, "structure": {"cell": {"a": 3.342, "c": 13.889}, "sites": [["Zr", "2g", 0, 0, 0.3452], ["Zr", "2h", "1/3", "2/3", 0.1608], ["Au", "1a", 0, 0, 0], ["Ge", "1d", "1/3", "2/3", 0.5], ["C", "2i", "2/3", "1/3", 0.254]], "relaxed_in": "r²SCAN", "starting_structure": "a calculated one from the Open Quantum Materials Database"}, "ground_state": {"method": "r²SCAN", "program": "dft", "energy_above_hull_meV_per_atom": 77, "magnetic_order": "none"}, "notes_on_the_results": {"notes": ["The free electrons' plasma energy is 3.39 eV (3.9 across c and 2.0 along c). The plasmon is given for light polarised across c, where the crystal conducts best. That polarisation's ε₁ first rises through zero at 1.77 eV, but with an ε₂ of 13 that is too damped to count as a plasmon. The lowest zero that is sharp, or has little loss, is the plasmon at 16.49 eV.", "Up to 8 eV, the mean ε₂ of the transitions between bands has a local peak of 21 at 2.2 eV. For light polarised across c, the ε₂ of the transitions between bands is already over 1 at 0.3 eV, the lowest energy that is looked at, so no onset is given. A clear window, in which it stays under 1 just above the plasmon, is looked for only where the plasmon lies under 5 eV.", "At 633 nm, depending on the polarisation, it reflects 42% across c and 40% along c, a contrast of 2 points.", "Between 0.5 and 5 eV, a small sphere of it in water absorbs with its most prominent peak at 1.79 eV, where its cross-section for each volume is 13 μm² per μm³ and ε is 0.73 + 12i for the polarisation that absorbs most. By 5 eV that cross-section has risen further, to 52. The sphere's plasmon needs ε₁ near −3.5 and a small ε₂.", "From 3.87 eV to 6.49 eV, ε₁ is negative for one polarisation and positive for another, and that is the widest of several such stretches. But to count as hyperbolic it has to be larger in size than ε₂ in both, and no such range is 0.05 eV wide. Within that stretch it comes nearest at 4.50 eV, where ε is −2.2 + 9.2i across c and 2.3 + 9.7i along c."]}, "run_times": {"this_property": ["r²SCAN single point with independent-particle optics (8 atoms, 676 k-points, 106 bands, k·p interpolation between the k-points): 85 s on 4 vCPUs (AMD EPYC)."]}}